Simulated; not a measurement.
{"formula": "RbAlF4", "space_group": "P4/mmm", "property": "effective masses", "method": {"name": "r²SCAN without spin–orbit coupling or phonons, as the bare bands' conductivity masses, averaged over each edge's carriers at 300 K", "program": "The DFT code and BoltzTraP2 26.3.1", "known_error": "We have no test on bands as narrow as its holes', whose masses depend strongly on the functional, and whose real carriers often hop as small polarons, while in our tests the electrons' masses of 12 semiconductors were 8% off HSE06's."}, "notes": ["A carrier's mass is the harmonic mean over directions.", "The distance to the next band is the least at one k-point, among the states within 0.1 eV of the edge.", "The remaining notes are on the crystal's structure and ground state.", "A measured crystal that otherwise matches it is reported with a distortion to a lower symmetry, which the calculated one lacks.", "The gap of a halide in r²SCAN is typically 25 to 35% too narrow, by our tests."], "caution": "Some of these results are doubtful; see the notes after them.", "structure": {"cell": {"a": 3.658, "c": 6.267}, "sites": [["Rb", "1a", 0, 0, 0], ["Al", "1d", 0.5, 0.5, 0.5], ["F", "2e", 0, 0.5, 0.5], ["F", "2h", 0.5, 0.5, 0.2186]], "relaxed_in": "r²SCAN", "starting_structure": "a calculated one from the Materials Project"}, "values": {"electron_mass_mₑ": 0.51, "electron_masses_by_direction_mₑ": {"in the ab plane": 0.52, "along c": 0.5}, "electron_density_of_states_mass_mₑ": 0.51, "effective_density_of_conduction_states_at_300_K_per_cm3": 9.1e+18, "conduction_bottom_at": "Γ", "distance_to_the_next_conduction_band_eV": 1.66, "hole_mass_mₑ": 5.1, "hole_masses_by_direction_mₑ": {"in the ab plane": 5.2, "along c": 5.0}, "hole_density_of_states_mass_mₑ": 11, "effective_density_of_valence_states_at_300_K_per_cm3": 9.5e+20, "valence_top_at": "X", "distance_to_the_next_valence_band_eV": 0.0}, "ground_state": {"method": "r²SCAN", "program": "dft", "energy_above_hull_meV_per_atom": 0, "magnetic_order": "none"}, "notes_on_the_results": {"notes": ["HSE06 puts the valence top at A, so the holes' masses may differ from these."]}, "run_times": {"this_property": ["r²SCAN single point with band energies, 5 runs (6 atoms, 100 k-points): from 5 s (bands at 75 k-points) to 9 s (bands at 320 k-points) on 4 vCPUs (AMD EPYC), summing to 33 s.", "BoltzTraP2, band interpolation and Boltzmann transport (6 atoms, 4 bands, 388 irreducible k-points): 6 s on 4 vCPUs (Intel Xeon).", "Together these used 2.6 vCPU-minutes."]}}